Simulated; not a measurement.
{"material": "P6/mmm YSi₂(10-10) on Fm-3m NdS(100)", "family": "joints between two conductors", "design": {"substrate": "NdS", "film": "YSi2 P6/mmm", "fit": 1}, "method": "One abrupt interface between two stoichiometric slabs in vacuum, at 0 K, with the film strained to the substrate. Indices are on the axes of each space group's standard setting. Each crystal was relaxed beforehand in r²SCAN+rVV10 in VASP. The learned potential PET-MAD ranked its faces and endings, and with D3 chose the arrangement, and but for magnetic metals and some other magnets set the film's thinning and inner displacements and each slab's far face, which DFT holds as they are. r²SCAN+rVV10 in our DFT code (PAW, 480 eV, dipole correction) relaxed up to 6 Å on each side of the interface, and the same atoms of each slab alone, for up to three pairs of endings. The values are those of the pair with the highest work of separation less the cost of its two cuts, which is the potential's less what the bare slabs gain in DFT.", "check_against_measurements": {"summary": "The works were compared with published values for 30 pairs. The 6 pairs of solid elements, whose values rest on estimated surface energies, were 0.27 J/m² off (root mean square), but the 24 of a metal on a carbide, nitride or boride, mostly measured as liquid drops and then raised by 28% (the median by which the solid metals' calculated surface energies exceed their liquids' measured surface tensions), were 1.3 J/m² too high on average, and their differences hardly beat predicting none (1.15 against 1.26 J/m²). The work functions of 41 faces, nearly all of elements, were 0.31 eV off, and 0.11 eV too low on average. Works between other compounds, and the distance, are unchecked. About a fifth of the library was added after this comparison: most of its magnets, ordered alloys and semimetals, every crystal of over 24 atoms, and those with Pr, Nd or a noble gas.", "properties": {"work of separation": {"bar": "missed, with an error in a change of 1.18 J/m², against a bar of 0.45 and 1.44 for predicting no change", "least_change_taken_as_resolved": "1.45 J/m²"}, "contact potential": {"bar": "missed, with an error in a change of 0.41 eV, against a bar of 0.30 and 0.82 for predicting no change", "least_change_taken_as_resolved": "0.45 eV"}}}, "warnings": ["The 4f electrons of Nd are held in the core, as for a trivalent atom, by pslibrary's PAW files with an added f projector that was set by agreement with VASP.", "Nothing tests how far the two crystals would react in time, or whether this interface could be grown. Other faces, endings or oxygen contents can give very different values."], "substrate": {"formula": "NdS", "space_group": "Fm-3m", "lattice_lengths_A": [5.735, 5.735, 5.735], "face": "(100)", "cells_in_the_ending": 1, "outer_planes_before_relaxing": "NdS, NdS at 2.9 Å", "on_the_relaxed_bare_face": "each element's outermost atom lies at a depth of 0.0 Å for S and 0.3 Å for Nd", "bare_work_function_eV": 2.46}, "film": {"formula": "YSi2", "space_group": "P6/mmm", "lattice_lengths_A": [4.067, 4.067, 3.975], "face": "(10-10)", "cells_in_the_ending": 1, "outer_planes_before_relaxing": "Si, Y at 1.2 Å, Si at 2.3 Å", "on_the_relaxed_bare_face": "each element's outermost atom lies at a depth of 0.0 Å for Si and 1.1 Å for Y", "note": "The lattice lengths are the unstrained crystal's, and the bare levels the strained film's.", "bare_work_function_eV": 4.58}, "fit": "1 cell of YSi₂(10-10) on 1 of NdS(100), with [1-210] along [011], in 16.4 Å² and 22 atoms; the film is strained by +2.0% and −0.3% in the plane and −0.3% along its normal", "values": {"work_of_separation_J_per_m2": 1.45, "shortest_distance_across_A": 3.06, "contact_potential_eV": 2.12}, "standard_errors": {}, "definitions": {"work_of_separation_J_per_m2": "The energy to part the interface into two relaxed slabs, with the film still strained.", "shortest_distance_across_A": "The shortest distance between an atom of the substrate and one of the film.", "contact_potential_eV": "The film's work function less the substrate's, on the bare faces that join."}, "search": ["the learned potential PET-MAD, with D3's dispersion, relaxed 32 placings, and has a work of separation of 1.56 J/m² for this one", "NdS ends, before relaxing and in one cell of its face, in NdS, NdS at 2.9 Å", "YSi₂ ends, before relaxing and in one cell of its face, in Si, Y at 1.2 Å, Si at 2.3 Å", "the potential has no spin, and was given La in place of Nd"], "other_endings": [], "bonding": "shortest distance across 3.06 Å (Si–Nd, the film's atom first); contacts within 1.17 times their covalent radii and 0.7 Å of both atoms' shortest: Si–Nd 12.2 per nm² at 3.06 Å", "structure": {"cell_A": [[4.056, 0.0, 0.0], [0.0, 4.056, 0.0], [0.0, 0.0, 40.96]], "symbols": "Nd S Nd S Nd S Nd S Nd S Si Y Si Si Y Si Si Y Si Si Y Si", "substrate_atoms": 10, "positions_from_the_learned_potential_A": [[4.06, 0.01, 6.97], [2.03, 2.04, 6.71], [2.03, 2.03, 9.78], [4.06, 0.01, 9.8], [0.0, 0.0, 12.74], [2.03, 2.03, 12.74], [2.03, 2.03, 15.68], [0.0, 4.05, 15.78], [0.0, 4.05, 19.16], [2.03, 2.02, 18.51], [2.0, 2.02, 34.25], [4.03, 4.05, 33.16], [2.0, 2.03, 31.98], [4.03, 2.02, 30.78], [2.0, 4.05, 29.58], [4.03, 2.02, 28.47], [2.0, 2.02, 27.31], [4.03, 4.05, 26.18], [2.01, 2.03, 24.99], [4.04, 2.02, 23.81], [2.01, 4.05, 22.74], [4.03, 2.02, 21.52]], "relaxed_positions_A": [[4.06, 0.01, 6.97], [2.03, 2.04, 6.71], [2.03, 2.03, 9.78], [4.06, 0.01, 9.8], [0.0, 0.0, 12.74], [2.03, 2.03, 12.74], [2.02, 2.03, 15.57], [-0.0, 4.05, 15.71], [-0.01, 4.05, 18.99], [2.02, 2.03, 18.37], [2.01, 2.02, 33.96], [4.04, 4.05, 32.87], [2.02, 2.03, 31.68], [4.04, 2.02, 30.49], [2.01, 4.05, 29.29], [4.04, 2.02, 28.18], [2.02, 2.03, 27.01], [4.04, 4.05, 25.92], [2.02, 2.02, 24.74], [4.05, 2.03, 23.55], [2.02, 4.05, 22.55], [4.05, 2.02, 21.27]], "largest_force_eV_per_A": 0.028}, "run_times": ["structure search with the learned potential PET-MAD and D3 (22 atoms): 70 s on 16 vCPUs (AMD EPYC).", "r²SCAN+rVV10 relaxation of a slab in our DFT code, 3 runs (10 to 22 atoms): 23 to 43 s each on 16 vCPUs (AMD EPYC).", "r²SCAN+rVV10 single point of a slab in our DFT code, 3 runs (10 to 22 atoms): 6 to 19 s each on 16 vCPUs (AMD EPYC, Intel Xeon)."]}